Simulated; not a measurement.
{"formula": "KCoTiS3", "space_group": "P2_1/m", "property": "electric field gradients and quadrupole couplings", "method": {"name": "r²SCAN", "program": "dft", "known_error": "In our tests on 74 crystals, none a known magnet or with a U, 83 quadrupole couplings lay typically 10% from the measured ones, but small ones can be far off, and in four salts with nearly degenerate d orbitals Fe's Mössbauer splittings were mostly 1.6 to 3 times too large."}, "notes": ["The gradients are for atoms at rest. Vzz is the tensor's principal value of largest size. A coupling is the size of eQVzz/h, for the isotope's tabulated quadrupole moment Q (Stone, IAEA, INDC(NDS)-0833, 2021). A site's number counts its element's sites in the structure's order.", "The gradients are those of the magnetic state, whose order, uneven filling of the orbitals or slight distortion can give a site a gradient or an asymmetry that the structure's symmetry forbids. Where it makes a site's atoms differ, the largest is given. An NQR line leaves out the hyperfine field of that order, which would split it.", "The remaining notes are on the crystal's structure and ground state.", "r²SCAN's large moments can open a gap in a chalcogenide or pnictide of Fe, Co or Ni that is really a metal, as FeSe is, though a real gap may also be over twice as wide.", "r²SCAN can choose the wrong magnetic order, or give one to a crystal that really has none."], "values": {"sites": {"K": {"Vzz_1e21_V_per_m2": -1.71, "asymmetry": 0.46, "isotope": "39K", "quadrupole_coupling_size_MHz": 2.49, "highest_NQR_line_MHz": 1.29}, "Co": {"Vzz_1e21_V_per_m2": 2.31, "asymmetry": 0.63, "Vzz_axis": "at 29° to its shortest bond (to S)", "isotope": "59Co", "quadrupole_coupling_size_MHz": 23.4, "highest_NQR_line_MHz": 4.81}, "Ti": {"Vzz_1e21_V_per_m2": -1.9, "asymmetry": 0.22, "isotope": "49Ti", "quadrupole_coupling_size_MHz": 11.3, "highest_NQR_line_MHz": 2.42}, "S1": {"Vzz_1e21_V_per_m2": 3.5, "asymmetry": 0.55, "isotope": "33S", "quadrupole_coupling_size_MHz": 5.88, "highest_NQR_line_MHz": 3.08}, "S2": {"Vzz_1e21_V_per_m2": -2.02, "asymmetry": 0.03, "isotope": "33S", "quadrupole_coupling_size_MHz": 3.39, "highest_NQR_line_MHz": 1.69}, "S3": {"Vzz_1e21_V_per_m2": -3.17, "asymmetry": 0.1, "isotope": "33S", "quadrupole_coupling_size_MHz": 5.32, "highest_NQR_line_MHz": 2.66}}}, "structure": {"cell": {"a": 8.294, "b": 3.568, "c": 9.106, "beta": 113.16}, "sites": [["K", "2e", 0.2325, 0.25, 0.2504], ["Co", "2e", 0.0788, 0.25, 0.61], ["Ti", "2e", 0.6876, 0.25, 0.16], ["S", "2e", 0.1213, 0.25, 0.867], ["S", "2e", 0.528, 0.25, 0.8606], ["S", "2e", 0.7802, 0.25, 0.4473]], "relaxed_in": "r²SCAN", "starting_structure": "a calculated one from the Alexandria database"}, "ground_state": {"method": "r²SCAN", "program": "dft", "energy_above_hull_meV_per_atom": 0, "magnetic_order": "antiferromagnetic"}, "notes_on_the_results": {"notes": ["By Löwdin's projections, Co's d orbitals hold 7.72 electrons, and dxy + dx²−y² − (dxz + dyz)/2 − dz² is +0.13, with z along the axis of Vzz. These counts move charge from anions to cations, so they compare only between sites with like neighbours, and to about 0.03 electron. A positive imbalance makes Vzz more positive, but uneven p orbitals, which aren't counted, often outweigh it.", "The remaining notes are on the crystal's structure and ground state.", "Against the structure on which the magnetic orders were first compared, the lowest one's relaxation shifts atoms by up to 0.09 Å."]}, "run_times": {"this_property": ["r²SCAN single point with electric field gradients (12 atoms, 168 k-points, spin-polarised): 40 s on 16 vCPUs (Intel Xeon).", "r²SCAN single point (12 atoms, 168 k-points, spin-polarised): 48 s on 16 vCPUs (Intel Xeon).", "Together these used 23 vCPU-minutes."]}}